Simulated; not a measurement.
{"formula": "CsSm(CO3)2", "space_group": "C2/c", "property": "point defect", "of": {"defect": "Sm on Cs's site"}, "method": {"name": "DD-RSH-CAM supercell at one k-point, with the atoms held where r²SCAN left them after a search in PBEsol, and corrected for its size, with the 4f electrons of Sm held in the core, as many as Sm³⁺ has", "program": "VASP 6.6.1, with our DFT code for the band gap and the permittivities, and pydefect 0.10.1 for the correction", "known_error": "This sort of defect wasn't checked systematically, but donors' levels deeper than 0.1 eV were 0.4 eV from measured ones on average, and anion vacancies' 0.2 eV; any level at which the 4f shell of Sm gains or loses an electron is missing, and so is any charge that needs one."}, "notes": ["Charges from +2 to 0 were calculated, in a supercell of 80 atoms whose images lie 9.5 Å apart. There, at one mean-value k-point, away from Γ, VASP relaxed twelve defect structures with PBEsol, and then, with r²SCAN, the best at each charge that the defect held. A relaxation stops, often at its first step in the second functional, once it is predicted to gain under 4 meV more in the first or 8 meV in the second, and that gain is counted. One that runs out of steps may have up to 50 meV left. The size correction (after Kumagai and Oba) uses a static permittivity of 7.7 to 8.0 by axis.", "Only the nearest neighbours are listed, so longer bonds may be left out.", "In our tests on nine oxides of Zn, Cd or main-group metals, DD-RSH-CAM's gap was always wider than the measured one, by 0.7 eV on average. So this gap may be too wide, and levels may lie nearer one edge or both than is given.", "The remaining notes are on the crystal's structure and ground state.", "Sm is calculated as trivalent, with its 4f electrons held in the core, so their moment and levels are left out. Its PAW file is pslibrary's, regenerated with an added f projector that was set by agreement with VASP.", "Sm's empty 4f level may really lie below the conduction band, and narrow the gap.", "The gap in r²SCAN is usually too narrow, unless a real 4f level lies inside it."], "caution": "Some of these results are doubtful; see the notes after them.", "values": {"host_band_gap_eV": 8.8, "stable_charges": [2, 0], "further_charges_may_be_stable": true, "transition_levels": [{"charges": "+2/0", "above_valence_band_eV": 5.82, "below_conduction_band_eV": 2.97}]}, "structure": {"cell": {"a": 9.132, "b": 9.396, "c": 7.411, "beta": 111.13}, "sites": [["Cs", "4e", 0, 0.1, 0.25], ["Sm", "4e", 0, 0.5951, 0.25], ["C", "8f", 0.2207, 0.3739, 0.2401], ["O", "8f", 0.0855, 0.3811, 0.0971], ["O", "8f", 0.1779, 0.2202, 0.753], ["O", "8f", 0.2438, 0.4671, 0.3742]], "relaxed_in": "r²SCAN", "starting_structure": "a calculated one from the Alexandria database"}, "ground_state": {"method": "r²SCAN", "program": "our DFT code", "energy_above_hull_meV_per_atom": 13, "magnetic_order_without_4f_moments": "none"}, "notes_on_the_results": {"notes": ["VASP then ran DD-RSH-CAM on three of the defect's structures and on the perfect cell, with the atoms held. Those are the states that were stable in r²SCAN or might become so, and the hybrid hasn't tested any other charge. The valence-band top is the perfect cell's highest level, moved by r²SCAN's step from its k-point to the true top, and the gap of 8.8 eV is DD-RSH-CAM's by our DFT code. The 4f electrons of Sm are held in the core, so any band edge, level or trapping that they would bring is left out. DD-RSH-CAM's share of exact exchange falls from 100% at short range to 36% at long range, which is the inverse of the crystal's electronic permittivity, and is half way between at 0.4 Å.", "As the Fermi level rises through the gap, the defect's charge goes from +2 to 0. (+2/0) lies 5.82 eV above the valence-band top and 2.97 eV below the conduction-band bottom. It takes more than one electron at once (negative U), and there the charge +1 lies 0.89 eV higher. No negative state was found to be stable in the gap.", "Counting from the valence-band top, the study from r²SCAN's energies, in HSE06's gap of 6.0 eV, has (+2/0) at 3.72 eV. That puts (+2/0) 2.32 eV below HSE06's conduction-band bottom.", "At a charge of +2, it has 7 O at 2.30 to 2.56 Å and 4 C at 2.77 to 3.40 Å, where Cs had 10 O at 2.99 to 3.42 Å and 4 C at 3.29 Å (of which 4 O are now 3.58 to 3.98 Å away), and lies 0.7 Å off the site, and one O atom has moved 1.2 Å towards the defect's site. At a charge of 0, it has 8 O at 2.18 to 3.60 Å and 3 C at 2.55 to 3.38 Å, where Cs had 10 O at 2.99 to 3.42 Å and 4 C at 3.29 Å (of which 1 C is now 3.55 Å away and 2 O are now 3.92 to 3.97 Å away), and lies 0.7 Å off the site, and 5 O atoms have moved 0.7 to 1.0 Å off their sites.", "At a charge of 0, DD-RSH-CAM leaves a force of 1.2 eV/Å, net of any in the perfect cell, on an atom, so that state might gain up to some tenths of an eV by relaxing.", "No run was made at a negative charge, since the search stops where PBEsol shows no level of the defect's own for more electrons, so such a state isn't ruled out.", "The remaining notes are on the crystal's structure and ground state.", "The crystal lies 13 meV per atom above another structure of this formula, one built by analogy with a form of CsPrC₂O₆, in space group P-1."]}, "run_times": {"this_property": ["Our DFT code, r²SCAN DFPT permittivity and Born charges with their ground state (20 atoms, 36 k-points): 1.9 min on 16 vCPUs (Intel Xeon).", "Our DFT code, RPA@r²SCAN dielectric matrix at one q-point with its ground state (20 atoms, 2 k-points, 1,237 empty bands, 150 eV screening cutoff): 29 s on 16 vCPUs (Intel Xeon).", "Our DFT code, DD-RSH-CAM single point (20 atoms, 18 k-points): 61 s on 16 vCPUs (Intel Xeon).", "Our DFT code, DD-RSH-CAM's screened stand-in single point with band energies (20 atoms, 18 k-points, bands at 1 k-point): 65 s on 16 vCPUs (Intel Xeon).", "Our DFT code, r²SCAN single point (20 atoms, 36 k-points): 16 s on 4 vCPUs (Intel Xeon).", "Our DFT code, HSE06 single point with band energies (20 atoms, 18 k-points, bands at 1 k-point): 37 s on 16 vCPUs (AMD EPYC).", "Our DFT code, r²SCAN single point with band energies (20 atoms, 63 k-points, bands at 4 k-points): 33 s on 4 vCPUs (Intel Xeon).", "Our DFT code, r²SCAN DFPT Γ-point phonons, permittivity and Born charges with their ground state (20 atoms, 36 k-points): 3.6 min on 16 vCPUs (AMD EPYC).", "pydefect, finite-size charge corrections, 12 runs: 2 to 3 s each on 4 vCPUs, summing to 31 s.", "Its runs, timed or not, include those on the perfect crystal, and the semilocal search for the defect's structures."]}}